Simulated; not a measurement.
{"formula": "MnB4", "space_group": "Immm", "property": "dilute substitutional solute", "of": {"solute": "Te"}, "method": {"name": "r²SCAN supercell, relaxed in a fixed cell and corrected for its strain", "program": "dft", "known_error": "In pure non-magnetic metals, plain r²SCAN missed 22 measured heats of solution by 0.13 eV on average and up to 0.5, 32 changes of volume by 0.6 Å³ and up to 3.8, with transition metals' the worst, and 18 bindings with a vacancy by 0.07 eV and up to 0.2, and all three heats at saturation were 0.3 to 0.7 eV too high; no compound was checked; no magnet was checked in this functional."}, "notes": ["One atom of Te took the place of one of B or Mn in an antiferromagnetic supercell of 80 atoms that repeats every 9.2 Å, and the atoms were relaxed in the fixed cell. Each of two unlike sites was calculated.", "The remaining notes are on the crystal's structure and ground state.", "A real form can lie above another if it is made at high pressure or temperature. DFT can also misrank two forms, as r²SCAN puts rutile above anatase, and hcp Co above bcc.", "r²SCAN can give a metal moments that are too large, or that the real one lacks, and can choose the wrong order."], "caution": "Some of these results are doubtful; see the notes after them.", "structure": {"cell": {"a": 2.947, "b": 4.62, "c": 5.348}, "sites": [["Mn", "2a", 0, 0, 0], ["B", "8l", 0, 0.2029, 0.3408]], "relaxed_in": "r²SCAN", "starting_structure": "a calculated one from the Materials Project"}, "values": {"heat_of_solution_from_its_element_eV": null, "heat_of_solution_at_saturation_eV": null, "change_of_volume_Å3_per_solute_atom": null}, "ground_state": {"method": "r²SCAN", "program": "dft", "energy_above_hull_meV_per_atom": 12, "magnetic_order": "antiferromagnetic"}, "notes_on_the_results": {"notes": ["With the Te on B, a check fails. The crystal itself has a lower form, into which the defect lets it relax. With the atom put back, the supercell of 80 atoms relaxes to 11 meV per atom under the crystal, or 0.89 eV in all. There B has moved furthest, by 0.22 Å, and to within 0.1 Å the space group is Pnnm. So the numbers below are only as calculated, and none counts as a value.", "Its heat of solution on B is 8.77 eV, counted from trigonal Te (space group P3_121). That is for the growth of the host that favours the solute most, with a chemical potential, counted from the element at 0 K, of −0.06 eV for B, in equilibrium with solid MnB₂ from the Materials Project. The heat would be 11.66 eV on Mn, in the growth that favours each. So those differences needn't be site preferences. The Te prefers the site of B to that of Mn by 3.12 eV where the host is grown poorest in B, and the site of B to that of Mn by 2.84 eV where it is poorest in Mn. At saturation the heat on B is 8.92 eV, with chemical potentials, counted from the elements at 0 K, of −0.10 eV for Te and 0.00 eV for B, in equilibrium with elemental B and solid MnTe from our own calculations. That heat depends on how stable solid MnTe really is, for which only a predicted structure was used. The higher the heat at saturation, the less dissolves.", "With the Te on B, relaxing moves the nearest atoms: 4 B by 0.30 to 0.69 Å outwards. The Te ends 0.23 Å off the site, and as nearest neighbours has 4 B at 2.11 to 2.33 Å and 3 Mn at 2.34 Å. By the cell's stress and the host's bulk modulus, each atom of Te would swell the crystal by 16.2 Å³, or 223% of a mean atom's volume. For the fixed cell's strain, 0.27 eV has been taken off its energy there. For a large misfit, larger cells changed the heats by up to 0.2 eV in our three tests, and may change them by more. The solute is set against the supercell relaxed without it, which lies 0.89 eV under the undistorted crystal. The Te itself has next to no moment. The cell has a net moment of 1.20 μB.", "With the Te on Mn, a check fails. The crystal itself has a lower form, into which the defect lets it relax. With the atom put back, the supercell of 80 atoms relaxes to 11 meV per atom under the crystal, or 0.89 eV in all. There B has moved furthest, by 0.22 Å, and to within 0.1 Å the space group is Pnnm. That bears only on a much dearer site's figure.", "No site between the atoms was calculated. Each cell was relaxed again after the Te had been pushed 0.3 Å off its place, so that no symmetry could hold it. That lowered the cell's energy by 1.37 eV for the lone Te on Mn, and the results above are for that form. A lower form may still have been missed. Zero-point motion and the entropy of vibrations are left out.", "The remaining notes are on the crystal's structure and ground state.", "The crystal lies 12 meV per atom above another structure of this formula, one from the Materials Project in space group Pnnm."]}, "run_times": {"this_property": ["Choice of a supercell: 2 s on 16 vCPUs (AMD EPYC).", "r²SCAN single point, 8 runs (spin-polarised): from 6 s (10 atoms, 2,048 k-points) to 13 min (80 atoms, 256 k-points) on 16 vCPUs, summing to 33 min.", "r²SCAN relaxation in a fixed cell, 7 runs (80 atoms, 3×3×3 k-mesh, spin-polarised): from 45 s (7 steps) to 4.0 min (9 steps) on 16 vCPUs, summing to 14 min.", "Together these used 13 vCPU-hours.", "Its runs, timed or not, include those on the perfect crystal, but not any shared ones behind its elements' energies and its competing phases."]}}